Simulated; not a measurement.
{"material": "amorphous SiO₂/largely crystalline HfO₂ with an oxide layer of 75% Ce and 25% Ac", "family": "dipole layers between amorphous silica and largely crystalline hafnia", "design": {"dopant": "Ac", "codopant": "Ce", "share": 75}, "added_cations_1e14_per_cm2": {"Ac": 1.81, "Ce": 5.44}, "method": "Learned potentials made this structure. NEP89 quenched the two films, and PET-MAD relaxed them, and then, with every mass set to 25 u, melted the middle of the stack at 5000 K, held it at 3200 K for 4.5 ps, cooled it to 1400 K in 9 ps and then to 100 K, and relaxed it. r²SCAN at 500 eV (PAW, Γ point, dipole correction) then relaxed it for up to 12 steps, towards 0.12 eV/Å. Atoms tagged 0 stayed where the potentials put them, and those tagged 2 moved as one body. The undoped stacks' and crystalline oxides' values were calculated beforehand in the DFT code, with the same PAW files. A threshold shift is the vacuum step of a blank, which is the same stack with a layer of HfO₂, less this stack's.", "check_against_measurements": "This method missed its check: for six elements, differences between mean shifts were 0.32 V off, where 0.25 was allowed and predicting no change gives 0.44. That supports a large change's direction, and not its size. The other quantities are unchecked. No measured shift was compared for Ac. No measured shift was compared for Ce.", "limits": "There is no silicon channel, gate metal or fixed charge, and the layer was put at the interface by hand. The potentials have no explicit long-range electrostatics. PET-MAD's energies favour large dipoles more than r²SCAN's do, so it probably exaggerates differences between layers. The slab's free faces can set its gap. The melt's height is fixed by an assumed volume for each oxide, which the added thickness mostly repeats.", "note": "This is one small glass. Its step scatters from glass to glass by 0.6 to 1.2 V, depending on the layer, so only the mean of many is a prediction. A state's shares are as the DFT code divides it among the atoms, and another division would give other shares.", "zero_of_the_shifts": "The blank only adds HfO₂ to HfO₂, which should shift nothing, yet its vacuum step lies 0.26 ± 0.05 V from that of the stack with no layer, for an unknown cause. So the zero of these shifts is unsure by about that much, and those from the blank were mostly more negative than the measured ones.", "threshold_shift_of_all_cells_V": {"mean": -0.595, "standard_error": 0.069, "cells": 121, "mean_from_the_stack_with_no_layer": -0.328}, "r2SCAN": {"vacuum_step_hafnia_less_silica_eV": -0.862, "slab_gap_eV": 1.36, "highest_filled_state_shares": {"Si": 0.0, "O": 0.95, "Hf": 0.05, "Ce": 0.0, "Ac": 0.0}, "lowest_empty_state_shares": {"Si": 0.0, "O": 0.03, "Hf": 0.0, "Ce": 0.97, "Ac": 0.0}, "threshold_shift_V": -1.443, "largest_force_left_eV_per_angstrom": 0.101, "dopants": {"Ac": {"effective_coordination_number": 7.2, "oxygen_bond_angstrom": 2.591, "share_of_its_oxygens_on_Si": 0.57, "share_of_its_oxygens_on_Hf": 0.29}, "Ce": {"effective_coordination_number": 4.79, "oxygen_bond_angstrom": 2.196, "share_of_its_oxygens_on_Si": 0.59, "share_of_its_oxygens_on_Hf": 0.33}}, "Si_O_Si_bridges": 38, "oxygens_on_one_Si": 20, "O_O_bonds": 0}, "structure_from_the_learned_potentials": {"cell_angstrom": [10.5, 10.5, 30.0], "elements": "Si O Si Si Si O O Si O O Si O O O O O Si O Si O O O O Si O Si Si O O O O Si O O O Si Si Si O O O Si Si Si Si O Si O O O O O O Si O O Si O O O O O O O O O Si O O Si O O Hf Hf O O O O Hf O Hf O O O O O O O Hf O O O O Hf Hf O O O Hf Hf O O Hf Hf O O O Hf O O O O O O O Hf Hf O Hf O O O O O O O O Hf O Hf O Hf Hf O O Hf O Hf O Hf O Hf Hf O O Ce O O Ce O Ac O O O Ce O O O Ce Ac O O Ce O O Ce O", "tags": "00010100000110000111010101100011010000111011011010101100001101001110101121222121112211121121222212212221221122112221221111221112121121122122111111111111111111111111111", "positions_angstrom": [[4.517, 4.554, 6.372], [3.075, 4.313, 7.065], [4.161, 9.939, 6.389], [6.182, 0.582, 14.095], [8.043, 7.101, 6.455], [4.198, 0.53, 10.445], [4.951, 3.144, 5.715], [3.866, 0.668, 8.87], [1.1, 3.578, 8.732], [8.564, 9.489, 8.82], [5.426, 1.963, 6.732], [6.815, 0.659, 10.428], [2.757, 2.642, 12.594], [9.339, 2.092, 8.46], [1.422, 2.11, 6.625], [8.844, 5.83, 5.858], [1.598, 0.598, 7.205], [4.794, 7.51, 11.764], [5.188, 2.955, 15.606], [3.978, 4.958, 12.049], [9.036, 8.365, 6.517], [2.579, 7.173, 12.94], [6.899, 2.22, 7.298], [10.06, 4.459, 14.604], [2.257, 0.732, 8.684], [6.293, 7.132, 11.136], [7.923, 9.844, 10.3], [7.51, 6.721, 7.952], [4.508, 1.939, 8.086], [8.569, 0.456, 6.563], [7.045, 8.528, 10.726], [7.756, 9.534, 15.806], [5.689, 4.797, 7.479], [9.85, 6.048, 14.939], [2.621, 10.382, 6.17], [6.006, 6.187, 8.251], [9.541, 4.578, 6.574], [8.461, 1.982, 7.079], [4.183, 3.146, 16.848], [5.899, 6.205, 9.848], [9.047, 10.382, 11.307], [9.264, 9.726, 7.353], [3.977, 6.423, 12.78], [1.541, 6.855, 17.476], [1.624, 3.633, 7.179], [3.39, 9.325, 14.443], [1.602, 2.655, 13.777], [5.227, 0.574, 5.917], [7.057, 6.267, 12.247], [0.638, 4.596, 6.314], [5.238, 2.66, 11.587], [5.017, 7.252, 7.53], [6.522, 9.573, 14.668], [5.51, 1.084, 11.293], [9.304, 4.631, 8.207], [4.519, 5.859, 5.381], [5.155, 7.275, 5.904], [0.322, 10.137, 7.398], [9.799, 3.602, 15.962], [6.614, 3.676, 15.773], [6.736, 7.377, 5.52], [0.428, 8.081, 17.406], [4.384, 8.617, 5.482], [4.37, 9.854, 8.028], [7.123, 8.842, 17.128], [9.725, 3.339, 10.658], [4.16, 3.443, 12.568], [8.979, 3.137, 6.057], [2.388, 7.205, 18.846], [10.008, 3.449, 9.092], [0.747, 0.127, 16.231], [0.321, 1.732, 13.395], [3.772, 2.89, 23.099], [2.189, 6.102, 20.571], [9.015, 1.479, 22.614], [3.774, 1.518, 24.573], [2.025, 4.008, 22.797], [0.196, 0.139, 20.744], [0.273, 2.893, 23.094], [7.368, 2.668, 21.016], [5.472, 1.166, 20.541], [7.079, 6.406, 15.846], [5.521, 1.479, 22.613], [3.77, 6.778, 24.544], [3.164, 1.754, 18.814], [0.198, 7.9, 20.861], [8.855, 7.792, 18.961], [2.027, 9.265, 22.785], [5.53, 6.442, 20.44], [0.217, 5.369, 20.569], [7.273, 4.338, 24.618], [5.627, 5.022, 18.819], [3.769, 4.336, 24.619], [0.276, 8.148, 23.065], [5.521, 5.486, 24.183], [9.021, 4.005, 22.802], [8.807, 5.155, 18.763], [3.778, 9.574, 24.603], [9.025, 0.223, 24.191], [0.092, 9.154, 19.286], [5.52, 4.006, 22.807], [0.275, 4.338, 24.612], [7.275, 8.145, 23.069], [4.033, 3.643, 19.059], [0.272, 6.778, 24.537], [5.518, 6.733, 22.591], [3.818, 2.609, 20.964], [8.992, 6.471, 20.509], [5.53, 9.262, 22.788], [2.025, 6.738, 22.587], [5.444, 7.762, 18.904], [3.646, 9.506, 17.277], [7.27, 1.52, 24.574], [0.277, 9.576, 24.603], [0.274, 1.519, 24.564], [9.035, 1.291, 20.47], [3.777, 8.145, 23.067], [7.27, 6.778, 24.546], [7.245, 3.871, 19.375], [3.736, 7.746, 20.934], [5.467, 10.251, 19.071], [0.552, 5.578, 17.593], [9.017, 6.734, 22.588], [7.279, 9.575, 24.608], [7.276, 5.341, 20.8], [2.453, 6.962, 16.174], [0.32, 2.668, 20.788], [2.024, 5.486, 24.176], [3.954, 5.19, 20.696], [7.27, 2.892, 23.1], [2.157, 4.422, 19.22], [7.174, 9.162, 19.229], [9.022, 5.486, 24.178], [1.033, 4.177, 13.96], [7.219, 7.902, 20.901], [5.528, 0.224, 24.192], [2.028, 1.482, 22.612], [0.172, 3.98, 18.989], [9.025, 9.263, 22.786], [2.028, 0.224, 24.189], [3.715, 0.009, 20.851], [2.042, 1.183, 20.464], [3.783, 9.105, 19.315], [7.325, 0.14, 20.68], [7.345, 1.45, 13.405], [3.177, 9.386, 12.426], [5.779, 2.475, 19.051], [1.905, 10.017, 19.085], [8.896, 6.69, 16.884], [8.872, 4.025, 13.54], [4.804, 7.837, 16.063], [2.31, 2.123, 15.1], [9.03, 10.379, 18.783], [1.292, 9.613, 12.648], [2.711, 0.966, 16.851], [4.886, 6.325, 14.115], [5.287, 1.332, 15.241], [0.836, 2.263, 18.01], [9.114, 1.912, 12.178], [0.889, 8.494, 14.762], [8.996, 8.618, 15.382], [8.88, 2.621, 18.856], [6.955, 5.134, 14.122], [4.809, 3.557, 14.062], [5.255, 0.281, 12.713], [9.742, 1.576, 16.781], [8.03, 0.602, 15.978]]}, "structure_after_r2SCAN": {"cell_angstrom": [10.5, 10.5, 30.0], "elements": "Si O Si Si Si O O Si O O Si O O O O O Si O Si O O O O Si O Si Si O O O O Si O O O Si Si Si O O O Si Si Si Si O Si O O O O O O Si O O Si O O O O O O O O O Si O O Si O O Hf Hf O O O O Hf O Hf O O O O O O O Hf O O O O Hf Hf O O O Hf Hf O O Hf Hf O O O Hf O O O O O O O Hf Hf O Hf O O O O O O O O Hf O Hf O Hf Hf O O Hf O Hf O Hf O Hf Hf O O Ce O O Ce O Ac O O O Ce O O O Ce Ac O O Ce O O Ce O", "tags": "00010100000110000111010101100011010000111011011010101100001101001110101121222121112211121121222212212221221122112221221111221112121121122122111111111111111111111111111", "positions_angstrom": [[4.517, 4.554, 6.372], [3.075, 4.313, 7.065], [4.161, 9.939, 6.389], [6.401, 0.466, 14.003], [8.043, 7.101, 6.455], [4.268, 0.511, 10.426], [4.951, 3.144, 5.715], [3.866, 0.668, 8.87], [1.1, 3.578, 8.732], [8.564, 9.489, 8.82], [5.426, 1.963, 6.732], [6.884, 0.536, 10.346], [2.98, 2.547, 12.44], [9.339, 2.092, 8.46], [1.422, 2.11, 6.625], [8.844, 5.83, 5.858], [1.598, 0.598, 7.205], [5.044, 7.416, 11.834], [5.427, 2.816, 15.497], [4.208, 4.867, 11.976], [9.036, 8.365, 6.517], [2.811, 7.003, 12.943], [6.899, 2.22, 7.298], [10.378, 4.271, 14.625], [2.257, 0.732, 8.684], [6.492, 7.021, 11.132], [8.01, 9.781, 10.317], [7.51, 6.721, 7.952], [4.508, 1.939, 8.086], [8.569, 0.456, 6.563], [7.216, 8.43, 10.766], [8.089, 9.384, 15.624], [5.689, 4.797, 7.479], [10.193, 5.871, 14.887], [2.621, 10.382, 6.17], [6.006, 6.187, 8.251], [9.541, 4.578, 6.574], [8.461, 1.982, 7.079], [4.449, 3.077, 16.736], [5.95, 6.172, 9.844], [9.139, 10.339, 11.3], [9.264, 9.726, 7.353], [4.218, 6.288, 12.779], [1.904, 6.699, 17.373], [1.624, 3.633, 7.179], [3.662, 9.207, 14.362], [1.898, 2.478, 13.688], [5.227, 0.574, 5.917], [7.308, 6.083, 12.138], [0.638, 4.596, 6.314], [5.455, 2.599, 11.467], [5.017, 7.252, 7.53], [6.819, 9.453, 14.515], [5.628, 1.012, 11.227], [9.304, 4.631, 8.207], [4.519, 5.859, 5.381], [5.155, 7.275, 5.904], [0.322, 10.137, 7.398], [10.099, 3.455, 15.994], [6.869, 3.511, 15.652], [6.736, 7.377, 5.52], [0.779, 7.913, 17.269], [4.384, 8.617, 5.482], [4.37, 9.854, 8.028], [7.491, 8.735, 16.986], [9.745, 3.344, 10.657], [4.38, 3.348, 12.468], [8.979, 3.137, 6.057], [2.729, 7.053, 18.748], [10.008, 3.449, 9.092], [1.087, -0.071, 16.154], [0.593, 1.607, 13.278], [4.162, 2.722, 22.972], [2.546, 5.924, 20.459], [9.405, 1.311, 22.487], [4.164, 1.35, 24.446], [2.414, 3.84, 22.67], [0.562, -0.04, 20.626], [0.663, 2.726, 22.967], [7.74, 2.498, 20.886], [5.842, 1.019, 20.417], [7.428, 6.208, 15.746], [5.91, 1.312, 22.486], [4.16, 6.61, 24.417], [3.542, 1.588, 18.692], [0.588, 7.719, 20.727], [9.231, 7.646, 18.841], [2.417, 9.097, 22.658], [5.898, 6.276, 20.319], [0.566, 5.185, 20.426], [7.662, 4.171, 24.49], [5.997, 4.868, 18.708], [4.159, 4.168, 24.492], [0.665, 7.98, 22.938], [5.91, 5.318, 24.056], [9.411, 3.837, 22.675], [9.147, 5.022, 18.612], [4.168, 9.406, 24.476], [9.415, 0.056, 24.064], [0.476, 8.995, 19.176], [5.91, 3.838, 22.68], [0.664, 4.17, 24.485], [7.665, 7.977, 22.942], [4.388, 3.489, 18.924], [0.661, 6.61, 24.41], [5.908, 6.565, 22.464], [4.201, 2.446, 20.835], [9.361, 6.306, 20.388], [5.919, 9.095, 22.661], [2.414, 6.57, 22.46], [5.824, 7.61, 18.778], [4.027, 9.345, 17.201], [7.659, 1.352, 24.448], [0.666, 9.408, 24.476], [0.664, 1.351, 24.437], [9.414, 1.133, 20.359], [4.166, 7.978, 22.94], [7.659, 6.61, 24.419], [7.61, 3.716, 19.256], [4.122, 7.574, 20.811], [5.838, 10.098, 18.969], [0.906, 5.431, 17.492], [9.406, 6.566, 22.461], [7.669, 9.407, 24.481], [7.654, 5.173, 20.687], [2.829, 6.767, 16.083], [0.714, 2.494, 20.659], [2.414, 5.318, 24.049], [4.318, 5.028, 20.568], [7.66, 2.724, 22.973], [2.515, 4.253, 19.097], [7.539, 9.016, 19.109], [9.412, 5.318, 24.051], [1.35, 3.987, 13.986], [7.598, 7.738, 20.769], [5.917, 0.056, 24.065], [2.418, 1.314, 22.485], [0.544, 3.819, 18.827], [9.414, 9.095, 22.659], [2.418, 0.056, 24.062], [4.09, -0.148, 20.749], [2.415, 1.03, 20.342], [4.157, 8.954, 19.234], [7.714, -0.024, 20.549], [7.492, 1.415, 13.303], [3.412, 9.258, 12.341], [6.15, 2.324, 18.917], [2.281, 9.857, 18.973], [9.25, 6.552, 16.81], [9.196, 3.826, 13.554], [5.17, 7.669, 15.998], [2.674, 1.86, 14.925], [9.415, 10.235, 18.647], [1.532, 9.469, 12.527], [3.051, 0.732, 16.737], [5.177, 6.11, 14.071], [5.543, 1.179, 15.2], [1.212, 2.063, 17.898], [9.325, 1.849, 12.182], [1.204, 8.233, 14.63], [9.284, 8.413, 15.201], [9.257, 2.471, 18.75], [7.229, 4.961, 14.044], [5.042, 3.392, 13.956], [5.427, 0.208, 12.648], [10.077, 1.347, 16.745], [8.432, 0.444, 15.729]]}, "run_times": ["melt and quench of 2 cells with the learned potential PET-MAD, 64 runs (167 atoms): 2,176 to 5,663 s each on 4 vCPUs (AMD EPYC, Intel Xeon).", "r²SCAN relaxation, 126 runs (167 atoms): 623 to 8,731 s each on 16 vCPUs (AMD EPYC, Intel Xeon).", "HSE06 single point, 4 runs (167 atoms): 1,169 to 1,828 s each on 16 vCPUs (AMD EPYC, Intel Xeon).", "r²SCAN relaxation, with no result as it passed its time limit: 21,604 s on 16 vCPUs (Intel Xeon)."]}